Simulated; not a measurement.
{"formula": "Mg4Bi", "space_group": "I4/m", "property": "relaxed structure and formation energy", "method": {"name": "r²SCAN", "program": "our DFT code", "known_error": "On compounds other than oxides and halides in our tests, it missed measured formation enthalpies by 0.06 eV per atom and volumes by 1.6% on average. Its competing phases and elements may have used any of our builds. Put on one zero, their energies agreed within 0.13 meV per atom in nine of ten, but about one magnetic run in fifty ended in another state."}, "notes": ["A learned potential took the relaxation's first steps, and DFT finished it. No distortion of lower symmetry was looked for, except any that an order of spins or orbitals brings, so the crystal may be unstable against one.", "The values with spin–orbit coupling rest on a further run, with no atom moved. All the others leave it out. In our tests on six compounds, our DFT code and VASP differed by 0.01 eV per atom on average in the coupling's effect on the formation energy.", "The hull is built from a list of measured and predicted phases of these elements, in the same method. Most of those were relaxed by a learned potential and then loosely by DFT, which in a few left the potential's cell as it was.", "Without spin–orbit coupling, which lowers free atoms of Tl, Pb, Bi and Po, the cohesive energy is too high.", "The states at the Fermi level are averaged over about 0.1 eV.", "The formation energy is relative to hcp Mg and rhombohedral Bi.", "Our list of phases has no other structure of this formula, so none was compared."], "values": {"formation_energy_eV_per_atom": -0.058, "energy_above_hull_meV_per_atom": 104, "cohesive_energy_eV_per_atom": 1.88, "band_gap_eV": 0.0, "states_at_fermi_level_per_eV_per_atom": 0.33, "unenhanced_sommerfeld_coefficient_mJ_per_K2_per_mol_of_atoms": 0.77, "density_g_per_cm3": 4.25, "volume_Å3_per_atom": 23.94, "magnetic_order": "none", "formation_energy_with_spin_orbit_eV_per_atom": -0.039, "band_gap_with_spin_orbit_eV": 0.0, "states_at_fermi_level_with_spin_orbit_per_eV_per_atom": 0.32, "dimensions_of_bonding": 3, "is_polar": false, "nearest_neighbours_Å": {"Mg–Mg": 3.17, "Mg–Bi": 3.24}, "neighbours": {"Mg": "9 Mg (4 at 3.17, 3 at 3.22 and 2 at 3.36 Å) and 3 Bi (2 at 3.24 and 1 at 3.27 Å) [cuboctahedron]", "Bi": "12 Mg (8 at 3.24 and 4 at 3.27 Å) [cuboctahedron]"}, "lowest_mixture_of_other_formulas": [{"formula": "Mg3Bi2", "space_group": "Ia-3", "share_of_atoms": 0.5, "formation_energy_eV_per_atom": -0.324, "structure_is_from": "the Materials Project"}, {"formula": "Mg", "share_of_atoms": 0.5}], "energy_above_that_mixture_meV_per_atom": 104}, "structure": {"cell": {"a": 7.363, "c": 4.417}, "sites": [["Mg", "8h", 0.1939, 0.399, 0], ["Bi", "2a", 0, 0, 0]], "relaxed_in": "r²SCAN", "before_relaxation": {"source": "a calculated one from the Alexandria database", "space_group": "I4/m", "cell": {"a": 7.399, "c": 4.491}, "sites": [["Mg", "8h", 0.1947, 0.4008, 0], ["Bi", "2a", 0, 0, 0]]}}, "notes_on_the_results": {"notes": ["The relaxed crystal is itself among the listed phases, one from Alexandria.", "No moments survive from a start with parallel spins."]}, "run_times": {"relaxation_and_ground_state": ["The learned potential PET-MAD, first guess at the structure, which DFT may not use (5 atoms): 10 s on 4 vCPUs (AMD EPYC).", "Our DFT code, r²SCAN single point, 4 runs (5 atoms): from 5 s (256 k-points, light settings) to 11 s (768 k-points) on 4 vCPUs (AMD EPYC), summing to 33 s.", "Our DFT code, r²SCAN relaxation (5 atoms, 320 k-points, 6 steps): 14 s on 4 vCPUs (AMD EPYC).", "Our DFT code, r²SCAN relaxation (5 atoms, 768 k-points, 5 steps): 10 s on 16 vCPUs (AMD EPYC).", "Our DFT code, r²SCAN single point with band energies (5 atoms, 360 k-points, bands at 282 k-points): 15 s on 4 vCPUs (AMD EPYC).", "Our DFT code, r²SCAN single point with density of states (5 atoms, 192 k-points, 1,536-point k-mesh for the density of states): 9 s on 4 vCPUs (AMD EPYC).", "Our DFT code, r²SCAN+SOC single point with density of states (5 atoms, 192 k-points, 1,536-point k-mesh for the density of states): 11 s on 16 vCPUs (AMD EPYC).", "Together these used 11 vCPU-minutes."]}}